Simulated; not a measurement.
{"formula": "ZnInCrS4", "space_group": "Imma", "property": "band gap and magnetic moments under pressure", "method": {"name": "r²SCAN, from cells of slightly less and more volume with the shape and atoms relaxed, at 0 K", "program": "dft", "known_error": "In our tests of r²SCAN on nine mostly stiff crystals without moments, the gap's dE/d ln V was on average 1.0 eV from the measured one and its dE/dP 7 meV per GPa, though a soft crystal's error per GPa can be many times that, and those tests say nothing of a magnet's slopes."}, "notes": ["The remaining notes are on the crystal's structure and ground state.", "r²SCAN can choose the wrong magnetic order, or give one to a crystal that really has none."], "caution": "Some of these results are doubtful; see the notes after them.", "values": {"gap_slope_with_pressure_meV_per_GPa": 3.7, "gap_slope_with_log_volume_eV": -0.32, "least_direct_gap_slope_with_log_volume_eV": null, "log_moment_slope_with_log_volume": 0.38, "hydrostatic_bulk_modulus_GPa": 85.0}, "structure": {"cell": {"a": 7.253, "b": 7.317, "c": 10.391}, "sites": [["Zn", "4e", 0, 0.25, 0.6232], ["In", "4a", 0, 0, 0], ["Cr", "4c", 0.25, 0.25, 0.25], ["S", "8h", 0, 0.0231, 0.2511], ["S", "8i", 0.2478, 0.25, 0.0164]], "relaxed_in": "r²SCAN", "starting_structure": "a calculated one from the Alexandria database"}, "ground_state": {"method": "r²SCAN", "program": "dft", "energy_above_hull_meV_per_atom": 28, "band_gap_eV": 1.55, "magnetic_order": "antiferromagnetic"}, "notes_on_the_results": {"notes": ["With 2% less and more volume (steps of 0.02 in ln V), and the shape and atoms relaxed, in the same magnetic order, the pressure changes by +1.78 and −1.62 GPa, which is a bulk modulus of 85.0 GPa. Each 1% of volume changes a by 0.35%, b by 0.35% and c by 0.30%.", "The r²SCAN gap changes by +6 meV when squeezed and by −7 meV when stretched, so dE/d ln V is −0.32 eV and dE/dP is 3.7 meV per GPa.", "The least direct gap changes by −4 meV when squeezed and by −7 meV when stretched. Those make no single slope. The squeezed side alone gives a dE/d ln V of 0.19 eV and the stretched side −0.34, and neither counts as a result.", "The integral of the spin density's size, which is 0.50 μB per atom, changes by −0.75% when squeezed and by +0.77% when stretched, so d ln m/d ln V is 0.38.", "A slope of under 1 eV in the volume is within the method's error, so even its sign is unsure.", "The remaining notes are on the crystal's structure and ground state.", "Without a U, the gap in r²SCAN of a compound with moments on an open d shell can be several times too narrow."]}, "run_times": {"this_property": ["r²SCAN relaxation in a fixed cell, 6 runs (28 atoms, 72 k-points, spin-polarised): from 29 s (2 steps) to 42 s (4 steps) on 16 vCPUs (AMD EPYC), summing to 3.5 min.", "r²SCAN single point with band energies, 3 runs (28 atoms, 72 k-points, bands at 36 k-points, spin-polarised): 32 to 34 s each on 16 vCPUs (AMD EPYC), summing to 99 s.", "Together these used 83 vCPU-minutes."]}}